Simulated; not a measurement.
{"formula": "Sc2S3", "space_group": "P-1", "property": "point defect", "of": {"defect": "Hf on Sc's site", "site": ["Sc", "2i", 0.3329, 0.8409, 0.4778]}, "method": {"name": "HSE06 supercell at one k-point, with the atoms held where r²SCAN left them after a search in PBEsol, and corrected for its size", "program": "VASP 6.6.1, with our DFT code for the band gap and the permittivities, and pydefect 0.10.1 for the correction"}, "notes": ["Only the nearest neighbours are listed, so longer bonds may be left out.", "A shallow level's depth isn't the hybrid's own, since the model takes its mass and permittivity from the study in r²SCAN.", "The remaining notes are on the crystal's structure and ground state.", "The gap in r²SCAN is typically 20 to 30% too narrow, by our tests."], "caution": "Some of these results are doubtful; see the notes after them.", "values": {"host_band_gap_eV": 2.23, "stable_charges": [1, 0], "transition_levels": [{"charges": "+1/0", "above_valence_band_eV": 2.19, "below_conduction_band_eV": 0.04, "kind": "shallow donor"}]}, "structure": {"cell": {"a": 6.41, "b": 6.409, "c": 12.266, "alpha": 79.98, "beta": 85.02, "gamma": 60.04}, "sites": [["Sc", "1a", 0, 0, 0], ["Sc", "1g", 0, 0.5, 0.5], ["Sc", "2i", 0.3324, 0.3327, 0], ["Sc", "2i", 0.3329, 0.8409, 0.4778], ["Sc", "2i", 0.3349, 0.7474, 0.7531], ["S", "2i", 0.0086, 0.7069, 0.8806], ["S", "2i", 0.0258, 0.1134, 0.6186], ["S", "2i", 0.3214, 0.4858, 0.6185], ["S", "2i", 0.3335, 0.0309, 0.8806], ["S", "2i", 0.343, 0.6171, 0.1213], ["S", "2i", 0.3467, 0.218, 0.3815]], "relaxed_in": "r²SCAN", "starting_structure": "a guess, made by putting other elements into another crystal's structure, and relaxing or resizing it with learned potentials"}, "ground_state": {"method": "r²SCAN", "program": "our DFT code", "energy_above_hull_meV_per_atom": 12, "magnetic_order": "none"}, "notes_on_the_results": {"notes": ["Charges from +1 to −1 were calculated, in a supercell of 60 atoms whose images lie 11.1 Å apart. There, at one mean-value k-point, away from Γ, VASP relaxed twelve defect structures with PBEsol, and then, with r²SCAN, the best at each charge that the defect held. A relaxation stops, often at its first step in the second functional, once it is predicted to gain under 4 meV more in the first or 8 meV in the second, and that gain is counted. One that runs out of steps may have up to 50 meV left. The size correction (after Kumagai and Oba) uses a static permittivity of 19 to 20 by axis. Of three sites it is on the one that is lowest at a charge of +1, by 0.18 and 0.22 eV in PBEsol. Its other charges were started only there, and on another site its levels may differ. Of the five sites that Sc has, only three were calculated.", "VASP then ran HSE06 on two of the defect's structures and on the perfect cell, with the atoms held. Those are the states that were stable in r²SCAN or might become so, with any other spin that lay lowest in PBEsol but that neither of the two could hold, and the hybrid hasn't tested any other charge. The valence-band top is the perfect cell's highest level, moved by r²SCAN's step from its k-point to the true top, and the gap of 2.2 eV is HSE06's by our DFT code.", "As the Fermi level rises through the gap, the defect's charge goes from +1 to 0. (+1/0) is shallow: no deeper state of its electron was found, and a hydrogen-like model with a calculated band mass of 1.1 free-electron masses binds it by roughly 0.039 eV. No negative state was found to be stable in the gap.", "Counting from the valence-band top, the study from r²SCAN's energies, in the same gap, has (+1/0) shallow, about 0.039 eV from the conduction-band bottom by a hydrogen-like model.", "At a charge of +1, it has 6 S at 2.50 to 2.60 Å, where Sc had 6 S at 2.54 to 2.64 Å.", "In HSE06 some of the charge is in a band at a charge of 0, so that state is left out.", "Where Hf has a partly filled d or f shell, its levels are less sure, since its structures and spins come from semilocal functionals, and a hybrid too can misplace such a shell. At a charge of −1 the extra electrons spread widely from each of the search's usual starting structures that settled in PBEsol, whose conduction band lies too low. So four distorted starting structures were relaxed again at a k-point where that band lies 0.07 eV higher. None gave a settled structure with those electrons localised in the gap. A DX centre isn't ruled out.", "These further numbers aren't settled. A state at a charge of 0 isn't counted, since some of the charge is in a band. If it is counted, then by HSE06's own states, at +1 and 0, (+1/0) lies 0.09 eV below the conduction-band bottom. The energy of so spread an electron depends on the cell. At its one k-point, the perfect crystal's lowest empty level lies 0.14 eV above the conduction-band bottom, and the electron gains up to 0.10 eV by exchange with itself.", "The remaining notes are on the crystal's structure and ground state.", "The crystal lies 12 meV per atom above another structure of this formula, one from the Materials Project in space group Fddd."], "on_the_method": {"known_error": "Twenty donors' levels were 0.13 eV from measured ones on average, but the eight deeper than 0.1 eV were 0.3 off and the worst 1.2."}}, "run_times": {"this_property": ["Our DFT code, r²SCAN single point (20 atoms, 24 k-points): 12 s on 4 vCPUs (AMD EPYC).", "Our DFT code, HSE06 single point with band energies (20 atoms, 30 k-points, bands at 5 k-points): 3.9 min on 32 vCPUs (AMD EPYC).", "Our DFT code, r²SCAN single point with band energies (20 atoms, 60 k-points, bands at 4 k-points): 14 s on 16 vCPUs (AMD EPYC).", "Our DFT code, r²SCAN DFPT Γ-point phonons, permittivity and Born charges with their ground state (20 atoms, 40 k-points, further k-points of its own for the field's response): 1.8 min on 16 vCPUs (AMD EPYC).", "pydefect, finite-size charge corrections, 12 runs: 2 to 3 s each on 4 vCPUs, summing to 28 s.", "Its runs, timed or not, include those on the perfect crystal, and the semilocal search for the defect's structures."]}}